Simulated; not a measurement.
{"reaction": "IrCp(CO)(PH3) → IrCp(PH3) + CO", "what": "Loss of CO from carbonyl(cyclopentadienyl)(phosphine)iridium as a neutral molecule, in the gas", "ligands": {"Cp": "cyclopentadienyl", "CO": "carbonyl", "PH3": "phosphine"}, "about": "Each species is calculated as one uncharged molecule in vacuum, in its lowest form found, whatever its form in a real solid, liquid or vapour. Molecules are chosen to fill series, and some have never been made.", "series": ["Loss of CO from MCp(CO)(PH3) as a neutral molecule, in the gas", "Loss of CO from IrCp(CO)Z (Z neutral) as a neutral molecule, in the gas"], "method": {"program": "The DFT code, in Gaussian basis sets, with all electrons and scalar relativity (X2C).", "structures": "Shapes, conformers and spins were searched with the learned potential OrbMol-v2. The lowest few of each spin were then relaxed in PBE0-D3(BJ), which also gave the harmonic vibrations. That used x2c-TZVPPall on C and H, and the energies' basis on other atoms.", "energies": "Single points on those structures, each with a search for lower electronic states, in x2c-TZVPPall (quadruple zeta from K on) with added diffuse functions, and with no counterpoise correction. Open shells are unrestricted, and so is a singlet where that lowers it. Each species has the spin that is lowest in ωB97M-V, which is the main method. ωB97M(2) is a double hybrid. Its second-order term can fail badly for a partly filled d shell, above all in the first row.", "CCSD(T)": "On restricted Hartree–Fock orbitals, in x2c-TZVPPall, plus MP2's change on going to x2c-QZVPPall with added diffuse functions. Hf to Hg instead have cc-pwCVTZ-PP and cc-pwCVQZ-PP, with core potentials. The valence is correlated, with any shells just under it, and the rest is frozen. It isn't extrapolated to a complete basis.", "thermal_terms": "An ideal gas at 1 bar, of rigid rotors with PBE0-D3(BJ)'s unscaled harmonic vibrations. The entropy of modes under about 100 cm⁻¹ is damped by Grimme's formula. Only one conformer counts, so entropies and free energies of floppy molecules are rough. All the methods share these terms, and the spin–orbit shift.", "charges_and_bond_orders": "Intrinsic charges and spin populations come from the DFT code's own form of intrinsic atomic orbitals, and bond orders are Wiberg–Mayer indices in similar orbitals.", "spin_orbit_coupling": "Its shift is that of self-consistent two-component PBE0, in a triple-zeta basis with spin–orbit core potentials on heavy atoms. A light degenerate radical has its first-order lowering instead, and a free F, Cl or Br atom has its hydride's shift plus that lowering (an atom's from the DFT code's built-in PBE atom)."}, "check_against_measurements": "This reaction counts as unchecked, as the check had too few cases like it. On 25 measured binding enthalpies of neutral ligands (mostly CO on transition metals, and amines and ethers on group 13), ωB97M-V is off by a mean of 13 kJ/mol (12%), and misses the marks that were set beforehand.", "check_of_the_search": "Of 139 random reactions that were searched again, with 2.5 times the effort and other random starts, 0 of 263 species and 2 of 32 saddles came out over 4 kJ/mol lower. The largest fall in a barrier was 41 kJ/mol (13%). The reaction enthalpies moved by a mean of 0.1 kJ/mol (0.04%). That leaves out 1 whose repeat hadn't ended.", "doubts": ["Some of these results are doubtful; see the notes after them."], "products_less_reactants": {"enthalpy_at_298_K_kJ_per_mol": {"ωB97M-V": 276.9, "PBE0-D3(BJ)": 307.8, "r²SCAN-D4": 311.1, "ωB97M(2)": 305.2, "CCSD(T)": 291.8}, "agreement": "The 5 values agree on its sign. They span 34 kJ/mol, or 12% of ωB97M-V's.", "its_parts_kJ_per_mol": {"ωB97M-V electronic energy": 294.4, "spin–orbit shift": -8.2, "PBE0-D3(BJ) zero-point energy": -13.2, "heating to 298 K": 4.0}, "PBE0-D3(BJ)_entropy_at_298_K_J_per_mol_K": 167, "ωB97M-V_Gibbs_energy_at_1_bar_kJ_per_mol": {"298 K": 227, "500 K": 193, "700 K": 159}, "D3(BJ)_dispersion's_part_of_PBE0's_value_kJ_per_mol": 10.5}, "the_broken_bond_in_PBE0-D3(BJ)": {"ligand": "CO", "distances_Å": {"Ir–C": 1.823}, "bond_order": 1.24, "relaxed_force_constant_N_per_m": 477, "ligand's_intrinsic_charge_e": -0.22, "ligand's_Bader_charge_e": -0.27, "electronic_energy_to_part_the_unrelaxed_fragments_kJ_per_mol": 343, "their_relaxation_afterwards_kJ_per_mol": {"the rest": -12, "the ligand": -5}}, "ceilings_on_the_rate": {"method": "A rough ceiling, as no path was searched: the equilibrium constant, times the rate at which the two products would rejoin if every collision of hard spheres 5 Å across did so, and at most kT/h. A barrier to rejoining, a change of spin or the need to line up makes the real rate lower, perhaps by powers of ten. It's the forward rate alone, in the high-pressure limit, so a small molecule at a reactor's pressure can be far slower, and a surface far faster. The rates aren't checked against measurements, and an error of 10 kJ/mol changes one 8-fold at 300 °C. The methods share their entropies, whose error can be tenfold too, and isn't in the spread.", "200 °C": {"log10_of_the_rate_per_s": {"ωB97M-V": -11.9, "PBE0-D3(BJ)": -15.3, "r²SCAN-D4": -15.7, "ωB97M(2)": -15.0, "CCSD(T)": -13.6}, "spread_across_methods_in_powers_of_ten": 3.8, "in_ωB97M-V": {"set_by": "the products' parting", "ΔH_kJ_per_mol": 277, "log10_of_the_prefactor_of_exp(−ΔH/RT)_per_s": 18.6}}, "300 °C": {"log10_of_the_rate_per_s": {"ωB97M-V": -6.6, "PBE0-D3(BJ)": -9.4, "r²SCAN-D4": -9.7, "ωB97M(2)": -9.2, "CCSD(T)": -8.0}, "spread_across_methods_in_powers_of_ten": 3.1, "in_ωB97M-V": {"set_by": "the products' parting", "ΔH_kJ_per_mol": 276, "log10_of_the_prefactor_of_exp(−ΔH/RT)_per_s": 18.5}}, "400 °C": {"log10_of_the_rate_per_s": {"ωB97M-V": -2.9, "PBE0-D3(BJ)": -5.3, "r²SCAN-D4": -5.6, "ωB97M(2)": -5.1, "CCSD(T)": -4.1}, "spread_across_methods_in_powers_of_ten": 2.7, "in_ωB97M-V": {"set_by": "the products' parting", "ΔH_kJ_per_mol": 275, "log10_of_the_prefactor_of_exp(−ΔH/RT)_per_s": 18.4}}}, "species": [{"species": "IrCp(CO)(PH3)", "name": "carbonyl(cyclopentadienyl)(phosphine)iridium", "formula": "C6H8IrOP", "spin": "singlet", "spins_tried": ["singlet", "triplet"], "starts_relaxed": {"by the learned potential": 30, "by DFT, until clearly higher": 5}, "in_PBE0-D3(BJ)": {"bonds_to_the_centre": [{"ligand": "Cp", "count": 1, "binds": "by 5 of its 5 possible donor atoms", "distances_Å": {"Ir–C": [2.246, 2.248, 2.249, 2.289, 2.29]}, "sum_of_those_bonds'_orders": 1.1, "ligand's_intrinsic_charge_e": -0.43}, {"ligand": "CO", "count": 1, "distances_Å": {"Ir–C": 1.823}, "bond_order": 1.24, "relaxed_force_constant_N_per_m": 477, "ligand's_intrinsic_charge_e": -0.22}, {"ligand": "PH3", "count": 1, "distances_Å": {"Ir–P": 2.2}, "bond_order": 0.77, "relaxed_force_constant_N_per_m": 281, "ligand's_intrinsic_charge_e": 0.25}], "angles_degrees": {"C–Ir–Cp": [140], "C–Ir–P": [87], "Cp–Ir–P": [134]}, "centre's_charge_e": {"intrinsic": 0.41, "Bader": 0.24}, "dipole_moment_D": 3.05, "highest_filled_level_eV": -5.4, "orbital_gap_eV": 4.81, "zero_point_energy_kJ_per_mol": 318.9, "entropy_at_298_K_J_per_mol_K": 419, "strongest_harmonic_infrared_bands_[cm⁻¹,km/mol]": [[812, 60], [1071, 206], [2058, 971], [2406, 137], [2462, 42]], "atoms_Å": "Ir 0.000 0.000 0.000; C -1.550 -1.537 0.542; C -0.283 -2.197 0.375; C 0.598 -1.728 1.377; C -0.106 -0.735 2.122; C -1.450 -0.659 1.646; H -2.429 -1.705 -0.058; H -0.057 -2.942 -0.370; H 1.617 -2.041 1.532; H 0.293 -0.182 2.958; H -2.232 -0.030 2.038; C -0.025 0.372 -1.784; O -0.025 0.634 -2.908; P 1.024 1.931 0.252; H 0.430 2.957 1.027; H 2.298 1.979 0.870; H 1.329 2.700 -0.888"}}, {"species": "IrCp(PH3)", "name": "(cyclopentadienyl)(phosphine)iridium", "formula": "C5H8IrP", "spin": "triplet", "⟨S²⟩_in_ωB97M-V": 2.006, "spins_tried": ["singlet", "triplet"], "electronic_energies_of_other_low_spins_over_this_one_kJ_per_mol": {"broken-symmetry singlet (a mixture of spins, with ⟨S²⟩ = 0.82 in ωB97M-V)": {"ωB97M-V": 19.7, "PBE0-D3(BJ)": 19.0, "r²SCAN-D4": 19.1, "ωB97M(2)": 17.5}}, "starts_relaxed": {"by the learned potential": 82, "by DFT, until clearly higher": 3}, "in_PBE0-D3(BJ)": {"bonds_to_the_centre": [{"ligand": "Cp", "count": 1, "binds": "by 5 of its 5 possible donor atoms", "distances_Å": {"Ir–C": [2.208, 2.228, 2.228, 2.262, 2.263]}, "sum_of_those_bonds'_orders": 1.62, "ligand's_intrinsic_charge_e": -0.41}, {"ligand": "PH3", "count": 1, "distances_Å": {"Ir–P": 2.204}, "bond_order": 0.83, "relaxed_force_constant_N_per_m": 258, "ligand's_intrinsic_charge_e": 0.17}], "angles_degrees": {"Cp–Ir–P": [141]}, "centre's_charge_e": {"intrinsic": 0.24, "Bader": 0.04}, "centre's_intrinsic_spin_population": 1.39, "dipole_moment_D": 1.28, "highest_filled_level_eV": -4.95, "orbital_gap_eV": 3.07, "zero_point_energy_kJ_per_mol": 292.3, "entropy_at_298_K_J_per_mol_K": 389, "strongest_harmonic_infrared_bands_[cm⁻¹,km/mol]": [[811, 55], [1055, 268], [2384, 31], [2396, 79], [2417, 145]], "atoms_Å": "Ir 0.000 0.000 0.000; C 1.790 -1.052 0.810; C 2.239 -0.210 -0.245; C 1.952 1.139 0.113; C 1.324 1.132 1.389; C 1.221 -0.224 1.826; H 1.875 -2.126 0.840; H 2.713 -0.538 -1.156; H 2.169 2.013 -0.479; H 0.995 2.001 1.935; H 0.824 -0.559 2.770; P -1.051 0.284 -1.916; H -2.124 1.201 -2.038; H -0.314 0.734 -3.037; H -1.704 -0.795 -2.563"}}, {"species": "CO", "name": "carbon monoxide", "formula": "CO", "smiles": "[C-]#[O+]", "spin": "singlet"}], "notes_on_the_results": {"doubts": ["By the learned potential, IrCp(PH3) has a rearranged form, with 1 P–H bond broken, that is about 141 kJ/mol lower. The values are for the intact form."]}, "run_times": ["search over shapes, conformers and spins, with the learned potential OrbMol-v2, 3 runs (2 to 17 atoms): 11 to 192 s each on 4 vCPUs (AMD EPYC, Intel Xeon).", "PBE0-D3(BJ) relaxations and vibrations, in the DFT code, 2 runs (15 to 17 atoms): 930 to 1,308 s each on 8 vCPUs (AMD EPYC).", "single points in four functionals, with PBE0's charges and bond orders, in the DFT code, 3 runs (15 to 17 atoms): 187 to 584 s each on 8 vCPUs (AMD EPYC).", "PBE0-D3(BJ) relaxations and vibrations, in the DFT code (2 atoms): 6 s on 4 vCPUs (AMD EPYC).", "single points in four functionals, with PBE0's charges and bond orders, in the DFT code (2 atoms): 9 s on 4 vCPUs (AMD EPYC).", "PBE0 single points without and with spin–orbit coupling, in the DFT code, 2 runs (15 to 17 atoms): 14 to 120 s each on 8 vCPUs (AMD EPYC).", "CCSD(T) in a triple-zeta basis, and MP2 in a quadruple-zeta one, in the DFT code, 2 runs (15 to 17 atoms): 373 to 1,266 s each on 32 vCPUs (AMD EPYC).", "CCSD(T) in a triple-zeta basis, and MP2 in a quadruple-zeta one, in the DFT code, in which at least one calculation stopped for want of memory (15 atoms): 395 s on 16 vCPUs (AMD EPYC).", "PBE0 single points without and with spin–orbit coupling, in the DFT code (2 atoms): 3 s on 4 vCPUs (AMD EPYC).", "CCSD(T) in a triple-zeta basis, and MP2 in a quadruple-zeta one, in the DFT code (2 atoms): 3 s on 4 vCPUs (AMD EPYC).", "PBE0-D3(BJ) single points of the two unrelaxed fragments, in the DFT code (15 atoms): 23 s on 8 vCPUs (AMD EPYC)."]}